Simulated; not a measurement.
{"formula": "Th2Co2Au", "space_group": "Cmmm", "property": "electric field gradients and quadrupole couplings", "method": {"name": "r²SCAN", "program": "dft", "known_error": "These runs use's own PAW data, which differ from the ground state's."}, "notes": ["The gradients are for atoms at rest. Vzz is the tensor's principal value of largest size. A coupling is the size of eQVzz/h, for the isotope's tabulated quadrupole moment Q (Stone, IAEA, INDC(NDS)-0833, 2021).", "Spin–orbit coupling is left out, which can move the gradients at and beside Th and Au. In our tests it moved some heavy elements' by next to nothing, and Bi's in Bi₂Se₃ by over half.", "We haven't compared a gradient at Th with measurement, so the known error doesn't cover it.", "The remaining notes are on the crystal's structure and ground state.", "r²SCAN puts the magnetic metals Cr, Fe and Co too low in energy beside many of their compounds, so one that has been made can seem unstable, most of all where that element is among its competing phases."], "caution": "Some of these results are doubtful; see the notes after them.", "structure": {"cell": {"a": 3.829, "b": 14.278, "c": 3.682}, "sites": [["Th", "4i", 0, 0.1399, 0], ["Co", "4j", 0, 0.3148, 0.5], ["Au", "2c", 0.5, 0, 0.5]], "relaxed_in": "r²SCAN", "starting_structure": "a guess, made by putting other elements into another crystal's structure, and relaxing or resizing it with learned potentials"}, "values": {"sites": {"Th": {"Vzz_1e21_V_per_m2": 7.72, "asymmetry": 0.44, "isotope": "229Th", "quadrupole_coupling_size_MHz": 581, "highest_NQR_line_MHz": 168}, "Co": {"Vzz_1e21_V_per_m2": -6.34, "asymmetry": 0.75, "isotope": "59Co", "quadrupole_coupling_size_MHz": 64.4, "highest_NQR_line_MHz": 13.0}, "Au": {"Vzz_1e21_V_per_m2": -42.5, "asymmetry": 0.07, "Vzz_axis": "along b (towards a neighbouring Co)", "isotope": "197Au", "quadrupole_coupling_size_MHz": 562, "highest_NQR_line_MHz": 281}}}, "ground_state": {"method": "r²SCAN", "program": "dft", "energy_above_hull_meV_per_atom": 16, "magnetic_order": "none"}, "notes_on_the_results": {"notes": ["By Löwdin's projections in the DFT code, Au's d orbitals hold 9.56 electrons, and dxy + dx²−y² − (dxz + dyz)/2 − dz² is +0.07, with z along the axis of Vzz. These counts move charge from anions to cations, so they compare only between sites with like neighbours, and to about 0.03 electron. A positive imbalance makes Vzz more positive, but uneven p orbitals, which aren't counted, often outweigh it.", "The gradient at Au is less sure than the known error says. Those of linear gold(I) were 11 to 38% too small, and those of square-planar gold(III) up to 1.9 mm/s off, most of all where the measured one is near zero.", "At Th and Co, a coarser mesh of k-points may change the gradient by up to a quarter, or by 0.04 × 10²¹ V/m² where it is small.", "The remaining notes are on the crystal's structure and ground state.", "Learned potentials relaxed some other structures of this formula and put them higher, and DFT didn't calculate them, so one may still be lower."]}, "run_times": {"this_property": ["r²SCAN single point with electric field gradients (5 atoms, 3,822 k-points): 81 s on 4 vCPUs (Intel Xeon).", "r²SCAN single point with electric field gradients on a coarser k-mesh as a check (5 atoms, 1,872 k-points): 42 s on 4 vCPUs (Intel Xeon).", "r²SCAN single point (5 atoms, 896 k-points): 16 s on 4 vCPUs (AMD EPYC).", "Together these used 9.3 vCPU-minutes."]}}